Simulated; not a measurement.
{"formula": "CaPdCl6", "space_group": "P-31c", "property": "band gap", "method": {"name": "HSE06, without phonons or spin–orbit coupling, but for the values that name the coupling", "program": "dft", "known_error": "We have no test on such crystals, and in our tests on nine compounds of Pd, Pt or Ir without moments, none an oxide, fluoride or chloride, HSE06 missed the measured gap by 0.3 eV on average, either way."}, "notes": ["If this gap lies between the filled and the empty d levels of Pd, excitations within that shell can absorb light far below it.", "HSE06's band edges were sought on its k-mesh, at points where the ground state's bands lie at or near their edges, and where its own levels pointed to a narrower gap. So a place that symmetry doesn't fix is usually taken from those bands, and is only rough.", "Coordinates of k are in the reciprocal axes of the conventional cell."], "structure": {"cell": {"a": 6.491, "c": 11.368}, "sites": [["Ca", "2a", 0, 0, 0.25], ["Pd", "2c", "1/3", "2/3", 0.25], ["Cl", "12i", 0.041, 0.3784, 0.1284]], "relaxed_in": "r²SCAN+rVV10", "starting_structure": "a guess, made by putting other elements into another crystal's structure, and relaxing or resizing it with learned potentials"}, "values": {"band_gap_eV": 2.78, "gap_type": "indirect", "valence_top_at": "Γ", "conduction_bottom_at": "near k = (0.45, −0.22, 0.33)", "least_direct_gap_eV": 2.88, "least_direct_gap_at": "near k = (0.66, −0.32, 0.35)", "band_gap_with_spin_orbit_eV": 2.77}, "ground_state": {"method": "r²SCAN+rVV10", "program": "dft", "energy_above_hull_meV_per_atom": 0, "band_gap_eV": 1.86, "magnetic_order": "none"}, "notes_on_the_results": {"notes": ["The gap with spin–orbit coupling is HSE06's, less the 0.01 eV that the coupling takes from the gap in r²SCAN on this structure.", "The remaining notes are on the crystal's structure and ground state.", "The crystal's relaxation began in space group C2/c with 16 atoms in the primitive cell, and ended within 0.03 Å of the higher symmetry of space group P-31c."]}, "run_times": {"this_property": ["HSE06 single point with band energies (16 atoms, 24 k-points, bands at 7 k-points): 42 s on 16 vCPUs (Intel Xeon).", "r²SCAN single point (16 atoms, 24 k-points): 13 s on 4 vCPUs (AMD EPYC).", "r²SCAN single point (16 atoms, 96 k-points): 12 s on 16 vCPUs (Intel Xeon).", "r²SCAN single point with band energies, 2 runs (16 atoms, 24 k-points): 13 s (bands at 50 k-points) and 14 s (bands at 45 k-points) on 16 vCPUs (Intel Xeon).", "r²SCAN single point with band energies (16 atoms, 24 k-points, bands at 22 k-points): 11 s on 4 vCPUs (AMD EPYC).", "r²SCAN+SOC single point with band energies (16 atoms, 24 k-points, with a search for the band edges over many further k-points): 15 s on 16 vCPUs (Intel Xeon).", "Together these used 27 vCPU-minutes.", "Of these, the runs added for a study of the band edges with spin–orbit coupling (methods run: r²SCAN, r²SCAN+SOC) used 16 vCPU-minutes.", "A calculation may also rest on runs that weren't added for it."]}}